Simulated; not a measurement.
{"formula": "C13H14N3O4P", "space_group": "C2", "property": "refractive index and optical absorption", "method": {"name": "r²SCAN+rVV10 by independent particles, moved to HSE06's gap, without excitons, local fields, phonons or spin–orbit coupling", "program": "dft", "known_error": "In our tests on three crystals of molecules or rare-gas atoms the refractive index was 6 to 9% too high, partly because their relaxed cells are denser than the measured ones."}, "notes": ["Local fields, which are strong in a molecule or a molecular ion, would lower the index most along its bonds, and can halve the birefringence, though they hardly changed a carbonate's.", "The onsets rest on HSE06's gap, which is too narrow in such crystals, and leave out excitons, which lower a real edge and so take back much of that error, or reverse it. In our two tests, that gap lay 0.3 and 0.4 eV above the measured edge of absorption.", "The remaining notes are on the crystal's structure and ground state.", "In a crystal of molecules, the gap in r²SCAN+rVV10 was typically 35 to 45% narrower than by G₀W₀ in our tests."], "structure": {"cell": {"a": 17.397, "b": 10.15, "c": 7.644, "beta": 110.23}, "sites": [["C", "4c", 0.0068, 0, 0.2613], ["C", "4c", 0.0884, 0.9976, 0.3983], ["C", "4c", 0.1076, 0.0806, 0.9465], ["C", "4c", 0.1189, 0.9459, 0.9249], ["C", "4c", 0.1171, 0.1152, 0.4967], ["C", "4c", 0.1414, 0.8864, 0.4319], ["C", "4c", 0.1691, 0.1582, 0.0672], ["C", "4c", 0.1921, 0.8828, 0.0201], ["C", "4c", 0.195, 0.1253, 0.6262], ["C", "4c", 0.2211, 0.9008, 0.5627], ["C", "4c", 0.2424, 0.0949, 0.1622], ["C", "4c", 0.2473, 0.0165, 0.6589], ["C", "4c", 0.254, 0.9602, 0.1383], ["H", "4c", 0.0015, 0.202, 0.8202], ["H", "4c", 0.0405, 0.8062, 0.737], ["H", "4c", 0.0579, 0.4284, 0.3686], ["H", "4c", 0.0615, 0.5748, 0.8757], ["H", "4c", 0.0636, 0.7378, 0.2857], ["H", "4c", 0.0761, 0.1991, 0.4725], ["H", "4c", 0.1624, 0.6965, 0.3849], ["H", "4c", 0.1601, 0.2623, 0.0853], ["H", "4c", 0.2, 0.7785, 1.0021], ["H", "4c", 0.187, 0.4175, 0.7839], ["H", "4c", 0.1917, 0.5214, 0.2373], ["H", "4c", 0.2147, 0.2162, 0.7025], ["H", "4c", 0.207, 0.6502, 0.7426], ["H", "4c", 0.2376, 0.3173, 0.4136], ["P", "2a", 0, 0.4358, 0], ["P", "2b", 0, 0.5688, 0.5], ["O", "4c", 0.0322, 0.3552, 0.177], ["O", "4c", 0.0354, 0.6487, 0.6776], ["O", "4c", 0.0718, 0.4778, 0.4904], ["O", "4c", 0.0727, 0.5282, 0.9978], ["N", "4c", 0.0292, 0.1099, 0.8291], ["N", "4c", 0.0466, 0.8995, 0.7964], ["N", "4c", 0.1218, 0.7705, 0.3366]], "relaxed_in": "r²SCAN+rVV10", "starting_structure": "a measured one from the Crystallography Open Database"}, "values": {"refractive_index_at_long_wavelengths": 1.84, "electronic_permittivity": 3.37, "refractive_index_at_589_nm": 1.92, "refractive_index_at_589_nm_by_polarisation": {"at 22° from c": 1.57, "along b": 1.93, "at 42° from a": 2.2}, "birefringence_at_long_wavelengths": 0.503, "birefringence_at_589_nm": 0.627, "abbe_number": 11, "onset_of_direct_absorption_at_1_per_μm_eV": 3.33, "onset_above_band_gap_eV": 0.0, "onset_of_direct_absorption_at_10_per_μm_eV": 3.48, "direct_absorption_at_589_nm_per_μm": 0, "efficiency_of_an_ideal_solar_cell_0.5_μm_thick_by_direct_absorption_percent": 2.0}, "ground_state": {"method": "r²SCAN+rVV10", "program": "dft", "energy_above_hull_meV_per_atom": 148, "magnetic_order": "none"}, "notes_on_the_results": {"notes": ["Every transition is moved up by 0.68 eV, which makes the least direct gap 3.33 eV, as in HSE06. That is also its band gap.", "The transition across r²SCAN+rVV10's least direct gap, at Γ, is weak: its Kane energy 2|p|²/m is 0.13 eV, as a mean over polarisations. The first transition at that point whose mean Kane energy is 1 eV or more lies 0.79 eV higher.", "Some polarisation reaches 1 per μm at 3.33 eV, and at 4.36 eV all of them do, a spread of 1.03 eV. The first polarisation lies along b and the last at 28° from c, 90° apart. In between, the strongest absorption falls back to 0.00 per μm, at 3.94 eV.", "Up to 10 eV, the mean ε₂, smoothed by 0.1 eV, has 6 peaks, of which the lowest in energy and the most prominent are 4.0 at 3.6 eV, 3.2 at 4.4 eV, 2.3 at 5.3 eV and 3.3 at 6.1 eV."]}, "run_times": {"this_property": ["HSE06 single point with band energies (70 atoms, 3×3×3 k-mesh, bands at 6 k-points): 75 s on 32 vCPUs (Intel Xeon).", "r²SCAN+rVV10 single point with independent-particle optics (70 atoms, 32 k-points, 8-point k-mesh for the optics, 270 bands, k·p interpolation between the k-points): 49 s on 16 vCPUs (Intel Xeon).", "r²SCAN+rVV10 single point with independent-particle optics (70 atoms, 32 k-points, 1 k-point for the optics, 96 empty bands): 69 s on 16 vCPUs (Intel Xeon).", "Together these used 71 vCPU-minutes."]}}